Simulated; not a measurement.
{"material": "RuAl(110) on Ta₂O₅(111) (B-type pentoxide structure)", "family": "metal films on ceramics with which they would react", "design": {"metal": "RuAl(110)", "substrate": "Ta2O5(111)"}, "interface": "RuAl(110) on Ta₂O₅(111) (B-type pentoxide structure)", "metal_structure": "caesium chloride", "model": "A clean film on a clean face, at 0 K. It is strained to a common cell with at least six of its atoms to a layer, and never to a smaller one or a multiple of that, even where the two lattices match, so it usually meets the face at many different sites. The work of adhesion is the work to part them, or twice the metal's surface energy if that is less. The contact angle follows from it by the Young–Dupré equation.", "method": "r²SCAN+rVV10 with PAW at 450 eV, in the DFT code. The learned potential PET-MAD searched for the face's reconstruction and the film's placing, and DFT relaxed the lowest that it found, with the ceramic's lower half held and the film's outer layers rigid. There is no dipole correction. Each material's crystal and surface energy, and an insulator's band edges, were calculated once beforehand, and aren't among this design's timed runs.", "check_against_measurements": {"summary": "This method failed its check. On 45 pairs that would react, changes in the work of adhesion were 1.3 J/m² from those of liquid drops, mostly read at second hand, where 0.45 was allowed and predicting none gives 0.94. Under half of the large changes had the right sign. The drops' works were divided by 0.78, for temperature. A real drop lies on the products of its reaction, while this film lies on the unreacted crystal. The angle was not scored, and the height and any barrier are unchecked.", "properties": {}}, "warnings": ["There is no Hubbard U, and no spin unless the metal is a magnet, so electrons that pass to the oxide's cations are poorly described.", "The film is perfectly ordered, and none of its elements is let gather at a face. Its contact angle is only formal."], "work_of_adhesion_J_per_m2": 1.34, "work_to_part_J_per_m2": 1.34, "work_to_part_before_sides_relax_J_per_m2": 2.59, "work_to_part_by_PET_MAD_J_per_m2": 1.04, "given_back_as_sides_relax_J_per_m2": {"film": 0.19, "ceramic": 1.05}, "contact_angle_degrees": 120, "metal_surface_energy_J_per_m2": 2.7, "ceramic_surface_energy_mean_of_both_faces_J_per_m2": 1.17, "first_layer_above_highest_ceramic_atom_angstrom": 1.55, "first_layer_to_nearest_ceramic_atom": {"Al–O": {"least_angstrom": 1.8, "mean_angstrom": 2.46, "film_atoms": 8, "film_atoms_near_the_least": 4, "near_means_within_angstrom": 0.35}, "Al–Ta": {"least_angstrom": 2.92, "mean_angstrom": 3.2, "film_atoms": 8, "film_atoms_near_the_least": 6, "near_means_within_angstrom": 0.35}, "Ru–O": {"least_angstrom": 1.99, "mean_angstrom": 2.39, "film_atoms": 8, "film_atoms_near_the_least": 6, "near_means_within_angstrom": 0.35}, "Ru–Ta": {"least_angstrom": 2.57, "mean_angstrom": 3.11, "film_atoms": 8, "film_atoms_near_the_least": 4, "near_means_within_angstrom": 0.35}}, "in_the_top_angstrom_of_a_cell_of_the_bare_face": "5 O and 2 Ta", "area_angstrom2": 100.1, "film_principal_strains": [0.0537, -0.0523], "angle_as_laid_between_film_shortest_in_plane_bond_and_face_shortest_repeat_degrees": 20.1, "k_mesh": [3, 3, 1], "electron_barrier_with_HSE06_edges_eV": 1.16, "ceramic_HSE06_gap_on_its_mesh_eV": 4.79, "barrier_range_over_the_middle_atoms_eV": 0.43, "barrier_definition": "The bulk's HSE06 conduction edge, lined up on the electrostatic potential at the slab's middle atoms, less the slab's r²SCAN+rVV10 Fermi level. The range is the span of those atoms' line-ups. That span is between single sites of a thin, relaxed slab, and isn't the mean's error. In 173 test designs the innermost atoms alone moved the mean by at most about 0.25 eV.", "bulk_HSE06_and_r2SCAN_edges_seconds_on_16_CPUs": 100, "crystals": ["Ta₂O₅ is indexed in C2/c, with a = 12.782 Å, b = 4.846 Å, c = 5.512 Å, β = 104.2°, as DFT relaxed it. It started from the Crystallography Open Database's entry 1528678, of Nb2O5, which PET-MAD relaxed first.", "RuAl is indexed in Pm-3m, with a = 2.977 Å, as DFT relaxed it. It started from the Crystallography Open Database's entry 1527371, which PET-MAD relaxed first."], "structure_relaxed_by_PET_MAD": {"cell_angstrom": [[6.382, 7.325, 0.0], [-7.287, 7.325, 0.0], [0.0, 0.0, 28.432]], "elements": ["O", "O", "O", "O", "O", "O", "Ta", "Ta", "O", "O", "Ta", "Ta", "O", "O", "O", "O", "Ta", "Ta", "O", "O", "Ta", "Ta", "O", "O", "O", "O", "O", "O", "O", "O", "O", "O", "O", "O", "Ta", "Ta", "O", "O", "Ta", "Ta", "O", "O", "O", "O", "Ta", "Ta", "O", "O", "Ta", "Ta", "O", "O", "O", "O", "O", "O", "O", "O", "O", "O", "O", "O", "Ta", "Ta", "O", "O", "Ta", "Ta", "O", "O", "O", "O", "Ta", "Ta", "O", "O", "Ta", "Ta", "O", "O", "O", "O", "O", "O", "Al", "Al", "Al", "Al", "Al", "Al", "Al", "Al", "Ru", "Ru", "Ru", "Ru", "Ru", "Ru", "Ru", "Ru", "Al", "Al", "Al", "Al", "Al", "Al", "Al", "Al", "Ru", "Ru", "Ru", "Ru", "Ru", "Ru", "Ru", "Ru", "Al", "Al", "Al", "Al", "Al", "Al", "Al", "Al", "Ru", "Ru", "Ru", "Ru", "Ru", "Ru", "Ru", "Ru", "Al", "Al", "Al", "Al", "Al", "Al", "Al", "Al", "Ru", "Ru", "Ru", "Ru", "Ru", "Ru", "Ru", "Ru"], "positions_angstrom": [[-4.645, 8.37, 5.5], [2.19, 8.37, 5.5], [0.061, 6.979, 5.936], [-6.774, 6.979, 5.936], [0.587, 2.85, 6.247], [0.134, 10.175, 6.247], [-4.797, 9.995, 6.421], [2.038, 9.995, 6.421], [-2.813, 10.106, 6.409], [-2.36, 2.781, 6.409], [2.071, 6.576, 6.381], [-4.764, 6.576, 6.381], [2.413, 4.797, 5.952], [-4.421, 4.797, 5.952], [-1.481, 12.278, 7.202], [-1.029, 4.953, 7.202], [-1.327, 10.454, 7.468], [-0.874, 3.128, 7.468], [3.934, 6.97, 7.013], [-2.901, 6.97, 7.013], [5.79, 6.835, 7.433], [-1.045, 6.835, 7.433], [1.188, 6.394, 7.989], [-5.647, 6.394, 7.989], [-4.906, 9.376, 8.139], [1.929, 9.376, 8.139], [-0.65, 8.605, 8.318], [-0.198, 1.28, 8.318], [0.588, 3.772, 9.036], [0.135, 11.097, 9.036], [-2.442, 10.436, 9.109], [-1.99, 3.111, 9.109], [-1.509, 13.452, 9.492], [-1.056, 6.126, 9.492], [1.007, 5.528, 9.813], [0.554, 12.854, 9.813], [2.915, 5.445, 9.83], [-3.92, 5.445, 9.83], [1.219, 1.891, 9.84], [0.767, 9.217, 9.84], [-5.733, 7.46, 10.263], [1.102, 7.46, 10.263], [-2.856, 8.036, 10.404], [3.978, 8.036, 10.404], [4.341, 6.275, 10.793], [-2.528, 6.262, 10.828], [-4.671, 10.006, 10.863], [2.181, 10.037, 10.836], [-2.758, 9.959, 10.821], [-2.286, 2.634, 10.817], [-0.717, 9.417, 11.143], [-0.25, 2.095, 11.154], [0.702, 5.028, 11.609], [0.241, 12.313, 11.584], [-2.355, 11.729, 11.662], [-1.839, 4.37, 11.664], [5.749, 6.852, 12.236], [-1.161, 6.863, 12.374], [3.144, 6.326, 12.461], [-3.715, 6.054, 12.4], [-2.682, 9.242, 12.884], [4.078, 9.191, 12.907], [-0.76, 8.606, 13.13], [-0.238, 1.244, 13.151], [-5.641, 8.533, 13.531], [1.173, 8.558, 12.972], [-0.921, 12.3, 13.126], [-0.455, 4.911, 13.167], [-0.171, 3.171, 13.733], [-0.611, 10.55, 13.633], [-4.613, 11.058, 13.735], [2.104, 11.0, 14.179], [-4.061, 9.283, 14.254], [2.549, 9.187, 14.015], [0.86, 5.735, 14.32], [0.399, 13.133, 14.288], [2.894, 5.563, 14.102], [-3.951, 5.644, 14.221], [-2.454, 12.593, 14.36], [-1.975, 5.124, 14.425], [-0.648, 8.173, 14.946], [5.636, 7.909, 14.731], [-3.356, 7.444, 14.575], [2.802, 7.494, 15.002], [3.221, 6.778, 16.73], [3.893, 9.554, 16.764], [-0.46, 10.459, 16.599], [4.482, 12.296, 16.369], [0.238, 13.171, 16.357], [5.144, 15.03, 16.591], [8.099, 8.635, 16.75], [8.826, 11.352, 16.697], [4.931, 4.965, 16.456], [5.707, 7.712, 16.673], [1.314, 8.469, 16.504], [6.339, 10.446, 16.63], [2.06, 11.257, 16.413], [7.096, 13.108, 16.519], [2.658, 14.201, 16.548], [3.249, 16.924, 16.621], [5.308, 6.285, 18.704], [6.005, 9.086, 18.744], [1.667, 9.963, 18.636], [6.688, 11.817, 18.694], [2.35, 12.703, 18.627], [7.357, 14.526, 18.685], [3.052, 15.468, 18.737], [3.768, 18.249, 18.712], [9.199, 12.716, 18.763], [3.49, 8.151, 18.74], [5.572, 16.385, 18.656], [4.172, 10.947, 18.724], [-0.127, 11.831, 18.658], [4.856, 13.621, 18.649], [0.527, 14.512, 18.719], [8.514, 9.98, 18.774], [3.156, 6.773, 20.827], [3.841, 9.52, 20.827], [-0.487, 10.435, 20.827], [4.526, 12.267, 20.827], [0.197, 13.182, 20.827], [5.21, 15.014, 20.827], [8.169, 8.604, 20.827], [8.854, 11.351, 20.827], [4.978, 4.941, 20.827], [5.663, 7.688, 20.827], [1.334, 8.604, 20.827], [6.347, 10.435, 20.827], [2.019, 11.351, 20.827], [7.032, 13.182, 20.827], [2.704, 14.098, 20.827], [3.388, 16.845, 20.827], [5.32, 6.315, 22.932], [6.005, 9.062, 22.932], [1.677, 9.978, 22.932], [6.69, 11.809, 22.932], [2.361, 12.724, 22.932], [7.374, 14.556, 22.932], [3.046, 15.472, 22.932], [3.73, 18.218, 22.932], [9.196, 12.724, 22.932], [3.499, 8.146, 22.932], [5.552, 16.387, 22.932], [4.183, 10.893, 22.932], [-0.145, 11.809, 22.932], [4.868, 13.64, 22.932], [0.54, 14.556, 22.932], [8.512, 9.977, 22.932]]}, "structure_relaxed_by_DFT": {"cell_angstrom": [[6.382, 7.325, 0.0], [-7.287, 7.325, 0.0], [0.0, 0.0, 28.432]], "elements": ["O", "O", "O", "O", "O", "O", "Ta", "Ta", "O", "O", "Ta", "Ta", "O", "O", "O", "O", "Ta", "Ta", "O", "O", "Ta", "Ta", "O", "O", "O", "O", "O", "O", "O", "O", "O", "O", "O", "O", "Ta", "Ta", "O", "O", "Ta", "Ta", "O", "O", "O", "O", "Ta", "Ta", "O", "O", "Ta", "Ta", "O", "O", "O", "O", "O", "O", "O", "O", "O", "O", "O", "O", "Ta", "Ta", "O", "O", "Ta", "Ta", "O", "O", "O", "O", "Ta", "Ta", "O", "O", "Ta", "Ta", "O", "O", "O", "O", "O", "O", "Al", "Al", "Al", "Al", "Al", "Al", "Al", "Al", "Ru", "Ru", "Ru", "Ru", "Ru", "Ru", "Ru", "Ru", "Al", "Al", "Al", "Al", "Al", "Al", "Al", "Al", "Ru", "Ru", "Ru", "Ru", "Ru", "Ru", "Ru", "Ru", "Al", "Al", "Al", "Al", "Al", "Al", "Al", "Al", "Ru", "Ru", "Ru", "Ru", "Ru", "Ru", "Ru", "Ru", "Al", "Al", "Al", "Al", "Al", "Al", "Al", "Al", "Ru", "Ru", "Ru", "Ru", "Ru", "Ru", "Ru", "Ru"], "positions_angstrom": [[-4.645, 8.37, 5.5], [2.19, 8.37, 5.5], [0.061, 6.979, 5.936], [-6.774, 6.979, 5.936], [0.587, 2.85, 6.247], [0.134, 10.175, 6.247], [-4.797, 9.995, 6.421], [2.038, 9.995, 6.421], [-2.813, 10.106, 6.409], [-2.36, 2.781, 6.409], [2.071, 6.576, 6.381], [-4.764, 6.576, 6.381], [2.413, 4.797, 5.952], [-4.421, 4.797, 5.952], [-1.481, 12.278, 7.202], [-1.029, 4.953, 7.202], [-1.327, 10.454, 7.468], [-0.874, 3.128, 7.468], [3.934, 6.97, 7.013], [-2.901, 6.97, 7.013], [5.79, 6.835, 7.433], [-1.045, 6.835, 7.433], [1.188, 6.394, 7.989], [-5.647, 6.394, 7.989], [-4.906, 9.376, 8.139], [1.929, 9.376, 8.139], [-0.65, 8.605, 8.318], [-0.198, 1.28, 8.318], [0.588, 3.772, 9.036], [0.135, 11.097, 9.036], [-2.442, 10.436, 9.109], [-1.99, 3.111, 9.109], [-1.509, 13.452, 9.492], [-1.056, 6.126, 9.492], [1.007, 5.528, 9.813], [0.554, 12.854, 9.813], [2.915, 5.445, 9.83], [-3.92, 5.445, 9.83], [1.219, 1.891, 9.84], [0.767, 9.217, 9.84], [-5.733, 7.46, 10.263], [1.102, 7.46, 10.263], [-2.856, 8.036, 10.404], [3.978, 8.036, 10.404], [4.331, 6.278, 10.825], [-2.54, 6.261, 10.858], [-4.676, 10.014, 10.855], [2.178, 10.034, 10.833], [-2.76, 9.953, 10.832], [-2.284, 2.631, 10.833], [-0.715, 9.422, 11.106], [-0.246, 2.098, 11.127], [0.703, 5.027, 11.585], [0.268, 12.324, 11.572], [-2.34, 11.728, 11.639], [-1.843, 4.369, 11.652], [5.767, 6.85, 12.221], [-1.15, 6.855, 12.337], [3.145, 6.339, 12.444], [-3.716, 6.085, 12.379], [-2.672, 9.256, 12.855], [4.08, 9.194, 12.885], [-0.748, 8.603, 13.114], [-0.242, 1.247, 13.16], [-5.668, 8.543, 13.581], [1.176, 8.52, 12.997], [-0.913, 12.302, 13.118], [-0.454, 4.932, 13.162], [-0.172, 3.188, 13.684], [-0.583, 10.547, 13.587], [-4.628, 11.063, 13.703], [2.122, 10.99, 14.111], [-4.047, 9.29, 14.252], [2.552, 9.177, 14.028], [0.867, 5.794, 14.245], [0.401, 13.126, 14.283], [2.892, 5.55, 14.096], [-3.944, 5.632, 14.22], [-2.442, 12.609, 14.294], [-1.975, 5.146, 14.403], [-0.811, 8.142, 14.892], [5.617, 7.92, 14.726], [-3.405, 7.441, 14.542], [2.857, 7.462, 15.019], [3.298, 6.769, 16.716], [3.94, 9.562, 16.754], [-0.465, 10.454, 16.589], [4.452, 12.311, 16.35], [0.24, 13.156, 16.306], [5.191, 14.987, 16.583], [8.099, 8.666, 16.727], [8.894, 11.351, 16.689], [4.959, 4.945, 16.432], [5.757, 7.729, 16.703], [1.391, 8.465, 16.526], [6.357, 10.515, 16.667], [2.067, 11.242, 16.402], [7.118, 13.086, 16.494], [2.629, 14.212, 16.538], [3.287, 16.9, 16.622], [5.312, 6.279, 18.693], [6.02, 9.109, 18.755], [1.688, 9.977, 18.645], [6.715, 11.834, 18.728], [2.363, 12.707, 18.629], [7.372, 14.518, 18.682], [3.07, 15.468, 18.733], [3.798, 18.25, 18.709], [9.213, 12.722, 18.736], [3.507, 8.154, 18.721], [5.605, 16.379, 18.617], [4.204, 10.953, 18.704], [-0.109, 11.844, 18.642], [4.864, 13.622, 18.641], [0.517, 14.516, 18.677], [8.526, 9.984, 18.749], [3.172, 6.782, 20.801], [3.857, 9.529, 20.801], [-0.471, 10.445, 20.801], [4.542, 12.276, 20.801], [0.213, 13.192, 20.801], [5.226, 15.023, 20.801], [8.185, 8.614, 20.801], [8.87, 11.36, 20.801], [4.994, 4.951, 20.801], [5.679, 7.698, 20.801], [1.351, 8.613, 20.801], [6.363, 10.445, 20.801], [2.035, 11.36, 20.801], [7.048, 13.192, 20.801], [2.72, 14.107, 20.801], [3.404, 16.854, 20.801], [5.337, 6.324, 22.906], [6.021, 9.071, 22.906], [1.693, 9.987, 22.906], [6.706, 11.818, 22.906], [2.378, 12.734, 22.906], [7.39, 14.565, 22.906], [3.062, 15.481, 22.906], [3.746, 18.228, 22.906], [9.212, 12.734, 22.906], [3.515, 8.156, 22.906], [5.568, 16.397, 22.906], [4.199, 10.903, 22.906], [-0.129, 11.818, 22.906], [4.884, 13.65, 22.906], [0.556, 14.565, 22.906], [8.528, 9.987, 22.906]]}, "notes_on_the_results": {"warnings": ["Relaxed from where they part, the two sides would give 1.42 J/m². The work to part is less, since a side lies lower when it's relaxed as it was first made.", "By PET-MAD's energies of known phases, these two would react, by 0.28 eV an atom. This is their contact before any new phase has grown."]}, "run_times": ["search of a film's placings with PET-MAD (148 atoms): 173 s on 16 vCPUs (AMD EPYC).", "r²SCAN+rVV10 relaxation of a slab, 5 runs (64 to 148 atoms): 68 to 1,050 s each on 16 vCPUs (AMD EPYC, Intel Xeon).", "r²SCAN+rVV10 levels of a slab (148 atoms): 129 s on 16 vCPUs (Intel Xeon)."]}